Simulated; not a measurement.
{"material": "amorphous Ga₀.₆Si₀.₄O₁.₇ on 4H-SiC", "family": "amorphous insulators on GaN and silicon carbide", "design": {"channel": "4H-SiC", "host": "Ga", "guest": "Si", "share": 0.4, "nitrogen": 0}, "what": "one periodic stack of amorphous Ga₀.₆Si₀.₄O₁.₇ and 4H-SiC(0001), with two interfaces", "formula": "Ga24C120H24O80Si136", "method": "Quenched from the melt with the learned potential PET-MAD, and partly relaxed in r²SCAN with the channel's inner planes held. The barriers use this stack's line-up, HSE06 edges for the channel, and dielectric-dependent PBE0 edges for the vibrating glass. The channel is two mirrored halves, whose backs are capped with hydrogen and face each other across a gap.", "check_against_measurements": {"summary": "Barriers for holes were compared with 18 photoemission values from three groups, mostly of simple oxides on GaN. A change of insulator within one group's values was 0.63 eV off, against 1.03 eV for predicting no change, but among the metal oxides alone it was hardly better than predicting no change. Barriers for electrons failed the same check (1.6 eV off, no better than no change), and oxynitrides, the interface's own dipole and the other properties are unchecked.", "properties": {"barrier for holes": {"bar": "missed, with an error in a change of 0.63 eV, where 0.5 was allowed and predicting no change gives 1.03", "least_change_taken_as_resolved": "0.65 eV"}}, "failed": {"barrier for electrons": "an error in a change of 1.63 eV, against a bar of 0.50 and 1.60 for predicting no change"}}, "known_limit": "Against 12 measured cases on GaN and SiC, ten of this method's conduction edges were within about 0.8 eV, as often high as low. MgO's was about 3 eV too low, and that of an oxide of Al and Ti 1.5 eV too high. So a change in the barrier for electrons between insulators was no better than predicting none.", "caveats": ["By our own rule, a cell is partly crystallised if its cations' strongest Bragg peak is over half a perfect crystal's. Glassy ones have 0.15 to 0.4 of it, and some lie between.", "The hybrid's gaps of these glasses can miss those of real films by about 2 eV either way. Silica's is 9.9 eV against a measured 8.9 (Afanas'ev and Stesmans, 2000), and MgO's barriers on GaN are 2.3 eV for holes and 0.1 for electrons, against a measured 1.2 and 2.8 (Supardan and colleagues, 2019)."], "quench_ps": 13.8, "partly_crystallised": false, "strongest_bragg_peak_of_the_cations": 0.245, "barriers_ev": {"electrons": -0.913, "holes": 4.162}, "r2scan_gap_at_one_k_point_ev": 1.132, "largest_force_left_ev_angstrom": 1.284, "structure_from_learned_potential": {"lattice_angstrom": [[9.228, 5.328, 0.0], [-9.228, 5.328, 0.0], [0.0, 0.0, 47.323]], "sites_fractional": [["Si", 0.9969, 0.4973, 0.5806], ["Si", 0.1667, 0.8311, 0.5796], ["Si", 0.9971, 0.9985, 0.5774], ["Si", 0.1661, 0.332, 0.5793], ["Si", 0.3312, 0.6635, 0.5795], ["Si", 0.3284, 0.1655, 0.578], ["Si", 0.4946, 0.4943, 0.5798], ["Si", 0.6657, 0.8328, 0.5781], ["Si", 0.5001, 0.9963, 0.5788], ["Si", 0.6537, 0.3208, 0.5816], ["Si", 0.8315, 0.6668, 0.5828], ["Si", 0.8326, 0.164, 0.5776], ["C", 0.1639, 0.6642, 0.5659], ["C", 0.3322, 0.9989, 0.5663], ["C", 0.1628, 0.165, 0.5648], ["C", 0.3316, 0.4982, 0.5655], ["C", 0.4976, 0.8299, 0.5657], ["C", 0.4969, 0.3305, 0.5654], ["C", 0.664, 0.663, 0.5674], ["C", 0.8313, 0.9977, 0.5637], ["C", 0.6655, 0.1645, 0.5656], ["C", 0.8261, 0.4949, 0.569], ["C", 0.9987, 0.8304, 0.5667], ["C", 0.9996, 0.3328, 0.5663], ["Si", 0.166, 0.6661, 0.5262], ["Si", 0.333, 0.9997, 0.5261], ["Si", 0.166, 0.1667, 0.5255], ["Si", 0.333, 0.4998, 0.5261], ["Si", 0.4994, 0.8326, 0.5259], ["Si", 0.5, 0.3332, 0.526], ["Si", 0.6663, 0.6655, 0.5267], ["Si", 0.833, 0.9997, 0.525], ["Si", 0.6665, 0.1668, 0.526], ["Si", 0.8315, 0.499, 0.5275], ["Si", 0.9995, 0.8321, 0.5264], ["Si", 0.0004, 0.3337, 0.5262], ["C", 0.1667, 0.5, 0.5127], ["C", 0.3333, 0.8333, 0.5127], ["C", 0.1667, 1.0, 0.5127], ["C", 0.3333, 0.3333, 0.5127], ["C", 0.5, 0.6667, 0.5127], ["C", 0.5, 0.1667, 0.5127], ["C", 0.6667, 0.5, 0.5127], ["C", 0.8333, 0.8333, 0.5127], ["C", 0.6667, 1.0, 0.5127], ["C", 0.8333, 0.3333, 0.5127], ["C", 0.0, 0.6667, 0.5127], ["C", 0.0, 0.1667, 0.5127], ["Si", 0.1667, 0.5, 0.4727], ["Si", 0.3333, 0.8333, 0.4727], ["Si", 0.1667, 1.0, 0.4727], ["Si", 0.3333, 0.3333, 0.4727], ["Si", 0.5, 0.6667, 0.4727], ["Si", 0.5, 0.1667, 0.4727], ["Si", 0.6667, 0.5, 0.4727], ["Si", 0.8333, 0.8333, 0.4727], ["Si", 0.6667, 1.0, 0.4727], ["Si", 0.8333, 0.3333, 0.4727], ["Si", 0.0, 0.6667, 0.4727], ["Si", 0.0, 0.1667, 0.4727], ["C", 0.1667, 0.6667, 0.4594], ["C", 0.3333, 0.0, 0.4594], ["C", 0.1667, 0.1667, 0.4594], ["C", 0.3333, 0.5, 0.4594], ["C", 0.5, 0.8333, 0.4594], ["C", 0.5, 0.3333, 0.4594], ["C", 0.6667, 0.6667, 0.4594], ["C", 0.8333, 0.0, 0.4594], ["C", 0.6667, 0.1667, 0.4594], ["C", 0.8333, 0.5, 0.4594], ["C", 0.0, 0.8333, 0.4594], ["C", 0.0, 0.3333, 0.4594], ["Si", 0.1667, 0.6667, 0.4195], ["Si", 0.3333, 0.0, 0.4195], ["Si", 0.1667, 0.1667, 0.4195], ["Si", 0.3333, 0.5, 0.4195], ["Si", 0.5, 0.8333, 0.4195], ["Si", 0.5, 0.3333, 0.4195], ["Si", 0.6667, 0.6667, 0.4195], ["Si", 0.8333, 0.0, 0.4195], ["Si", 0.6667, 0.1667, 0.4195], ["Si", 0.8333, 0.5, 0.4195], ["Si", 0.0, 0.8333, 0.4195], ["Si", 0.0, 0.3333, 0.4195], ["C", 1.0, 0.5, 0.4063], ["C", 0.1667, 0.8333, 0.4063], ["C", 0.0, 0.0, 0.4063], ["C", 0.1667, 0.3333, 0.4063], ["C", 0.3333, 0.6667, 0.4063], ["C", 0.3333, 0.1667, 0.4063], ["C", 0.5, 0.5, 0.4063], ["C", 0.6667, 0.8333, 0.4063], ["C", 0.5, 1.0, 0.4063], ["C", 0.6667, 0.3333, 0.4063], ["C", 0.8333, 0.6667, 0.4063], ["C", 0.8333, 0.1667, 0.4063], ["Si", 1.0, 0.5, 0.3663], ["Si", 0.1667, 0.8333, 0.3663], ["Si", 0.0, 0.0, 0.3663], ["Si", 0.1667, 0.3333, 0.3663], ["Si", 0.3333, 0.6667, 0.3663], ["Si", 0.3333, 0.1667, 0.3663], ["Si", 0.5, 0.5, 0.3663], ["Si", 0.6667, 0.8333, 0.3663], ["Si", 0.5, 1.0, 0.3663], ["Si", 0.6667, 0.3333, 0.3663], ["Si", 0.8333, 0.6667, 0.3663], ["Si", 0.8333, 0.1667, 0.3663], ["C", 0.1667, 0.6667, 0.3529], ["C", 0.3333, 0.0, 0.3529], ["C", 0.1667, 0.1667, 0.3529], ["C", 0.3333, 0.5, 0.3529], ["C", 0.5, 0.8333, 0.3529], ["C", 0.5, 0.3333, 0.3529], ["C", 0.6667, 0.6667, 0.3529], ["C", 0.8333, 0.0, 0.3529], ["C", 0.6667, 0.1667, 0.3529], ["C", 0.8333, 0.5, 0.3529], ["C", 0.0, 0.8333, 0.3529], ["C", 0.0, 0.3333, 0.3529], ["H", 0.1667, 0.6667, 0.3303], ["H", 0.3333, 0.0, 0.3303], ["H", 0.1667, 0.1667, 0.3303], ["H", 0.3333, 0.5, 0.3303], ["H", 0.5, 0.8333, 0.3303], ["H", 0.5, 0.3333, 0.3303], ["H", 0.6667, 0.6667, 0.3303], ["H", 0.8333, 0.0, 0.3303], ["H", 0.6667, 0.1667, 0.3303], ["H", 0.8333, 0.5, 0.3303], ["H", 0.0, 0.8333, 0.3303], ["H", 0.0, 0.3333, 0.3303], ["Si", 0.9948, 0.5091, 0.9993], ["Si", 0.1681, 0.8445, 0.9976], ["Si", 0.0022, 0.0071, 0.9993], ["Si", 0.1693, 0.3387, 0.9979], ["Si", 0.334, 0.6714, 0.0004], ["Si", 0.3364, 0.1739, 0.0001], ["Si", 0.5081, 0.5096, 0.9984], ["Si", 0.6636, 0.8391, 0.0013], ["Si", 0.4985, 0.0016, 0.0005], ["Si", 0.6689, 0.3364, 0.0009], ["Si", 0.833, 0.6802, 0.0013], ["Si", 0.8328, 0.17, 0.9978], ["C", 0.1657, 0.6729, 0.0118], ["C", 0.3343, 0.005, 0.0135], ["C", 0.1682, 0.1734, 0.0136], ["C", 0.3367, 0.5042, 0.0122], ["C", 0.4978, 0.8366, 0.0153], ["C", 0.5033, 0.3406, 0.0129], ["C", 0.6653, 0.6736, 0.0147], ["C", 0.8339, 0.0048, 0.0128], ["C", 0.6667, 0.1683, 0.0134], ["C", 0.831, 0.5077, 0.0142], ["C", 0.0028, 0.8404, 0.0137], ["C", 0.0, 0.3399, 0.0115], ["Si", 0.1663, 0.6681, 0.0523], ["Si", 0.3331, 0.0004, 0.0529], ["Si", 0.1667, 0.1679, 0.0528], ["Si", 0.3342, 0.5004, 0.0524], ["Si", 0.4995, 0.8337, 0.0538], ["Si", 0.5005, 0.3349, 0.0528], ["Si", 0.6659, 0.6675, 0.0536], ["Si", 0.8338, 0.0012, 0.0527], ["Si", 0.6666, 0.1664, 0.0529], ["Si", 0.833, 0.5014, 0.0533], ["Si", 0.0011, 0.8348, 0.0529], ["Si", 1.0, 0.3343, 0.052], ["C", 0.1667, 0.5, 0.0664], ["C", 0.3333, 0.8333, 0.0664], ["C", 0.1667, 1.0, 0.0664], ["C", 0.3333, 0.3333, 0.0664], ["C", 0.5, 0.6667, 0.0664], ["C", 0.5, 0.1667, 0.0664], ["C", 0.6667, 0.5, 0.0664], ["C", 0.8333, 0.8333, 0.0664], ["C", 0.6667, 1.0, 0.0664], ["C", 0.8333, 0.3333, 0.0664], ["C", 0.0, 0.6667, 0.0664], ["C", 0.0, 0.1667, 0.0664], ["Si", 0.1667, 0.5, 0.1064], ["Si", 0.3333, 0.8333, 0.1064], ["Si", 0.1667, 1.0, 0.1064], ["Si", 0.3333, 0.3333, 0.1064], ["Si", 0.5, 0.6667, 0.1064], ["Si", 0.5, 0.1667, 0.1064], ["Si", 0.6667, 0.5, 0.1064], ["Si", 0.8333, 0.8333, 0.1064], ["Si", 0.6667, 1.0, 0.1064], ["Si", 0.8333, 0.3333, 0.1064], ["Si", 0.0, 0.6667, 0.1064], ["Si", 0.0, 0.1667, 0.1064], ["C", 0.1667, 0.6667, 0.1197], ["C", 0.3333, 0.0, 0.1197], ["C", 0.1667, 0.1667, 0.1197], ["C", 0.3333, 0.5, 0.1197], ["C", 0.5, 0.8333, 0.1197], ["C", 0.5, 0.3333, 0.1197], ["C", 0.6667, 0.6667, 0.1197], ["C", 0.8333, 0.0, 0.1197], ["C", 0.6667, 0.1667, 0.1197], ["C", 0.8333, 0.5, 0.1197], ["C", 0.0, 0.8333, 0.1197], ["C", 0.0, 0.3333, 0.1197], ["Si", 0.1667, 0.6667, 0.1596], ["Si", 0.3333, 0.0, 0.1596], ["Si", 0.1667, 0.1667, 0.1596], ["Si", 0.3333, 0.5, 0.1596], ["Si", 0.5, 0.8333, 0.1596], ["Si", 0.5, 0.3333, 0.1596], ["Si", 0.6667, 0.6667, 0.1596], ["Si", 0.8333, 0.0, 0.1596], ["Si", 0.6667, 0.1667, 0.1596], ["Si", 0.8333, 0.5, 0.1596], ["Si", 0.0, 0.8333, 0.1596], ["Si", 0.0, 0.3333, 0.1596], ["C", 1.0, 0.5, 0.1728], ["C", 0.1667, 0.8333, 0.1728], ["C", 0.0, 0.0, 0.1728], ["C", 0.1667, 0.3333, 0.1728], ["C", 0.3333, 0.6667, 0.1728], ["C", 0.3333, 0.1667, 0.1728], ["C", 0.5, 0.5, 0.1728], ["C", 0.6667, 0.8333, 0.1728], ["C", 0.5, 1.0, 0.1728], ["C", 0.6667, 0.3333, 0.1728], ["C", 0.8333, 0.6667, 0.1728], ["C", 0.8333, 0.1667, 0.1728], ["Si", 1.0, 0.5, 0.2128], ["Si", 0.1667, 0.8333, 0.2128], ["Si", 0.0, 0.0, 0.2128], ["Si", 0.1667, 0.3333, 0.2128], ["Si", 0.3333, 0.6667, 0.2128], ["Si", 0.3333, 0.1667, 0.2128], ["Si", 0.5, 0.5, 0.2128], ["Si", 0.6667, 0.8333, 0.2128], ["Si", 0.5, 1.0, 0.2128], ["Si", 0.6667, 0.3333, 0.2128], ["Si", 0.8333, 0.6667, 0.2128], ["Si", 0.8333, 0.1667, 0.2128], ["C", 0.1667, 0.6667, 0.2262], ["C", 0.3333, 0.0, 0.2262], ["C", 0.1667, 0.1667, 0.2262], ["C", 0.3333, 0.5, 0.2262], ["C", 0.5, 0.8333, 0.2262], ["C", 0.5, 0.3333, 0.2262], ["C", 0.6667, 0.6667, 0.2262], ["C", 0.8333, 0.0, 0.2262], ["C", 0.6667, 0.1667, 0.2262], ["C", 0.8333, 0.5, 0.2262], ["C", 0.0, 0.8333, 0.2262], ["C", 0.0, 0.3333, 0.2262], ["H", 0.1667, 0.6667, 0.2488], ["H", 0.3333, 0.0, 0.2488], ["H", 0.1667, 0.1667, 0.2488], ["H", 0.3333, 0.5, 0.2488], ["H", 0.5, 0.8333, 0.2488], ["H", 0.5, 0.3333, 0.2488], ["H", 0.6667, 0.6667, 0.2488], ["H", 0.8333, 0.0, 0.2488], ["H", 0.6667, 0.1667, 0.2488], ["H", 0.8333, 0.5, 0.2488], ["H", 0.0, 0.8333, 0.2488], ["H", 0.0, 0.3333, 0.2488], ["O", 0.8347, 0.6793, 0.6169], ["O", 0.0477, 0.9, 0.6641], ["O", 0.7442, 0.5252, 0.9302], ["O", 0.3368, 0.3466, 0.7312], ["O", 0.827, 0.1657, 0.9642], ["O", 0.8731, 0.9248, 0.8867], ["Ga", 0.7161, 0.0453, 0.6748], ["O", 0.2374, 0.6913, 0.7199], ["O", 0.866, 0.3762, 0.9214], ["O", 0.6382, 0.8376, 0.9672], ["Ga", 0.0542, 0.0955, 0.887], ["O", 0.5798, 0.8488, 0.8661], ["Ga", 0.0666, 0.6117, 0.6979], ["O", 0.9969, 0.4168, 0.6965], ["O", 0.9183, 0.6247, 0.7131], ["Ga", 0.6502, 0.9502, 0.7325], ["Ga", 0.2105, 0.919, 0.6504], ["O", 0.6898, 0.8579, 0.6122], ["Ga", 0.2028, 0.2417, 0.8215], ["Si", 0.6637, 0.2202, 0.8122], ["Si", 0.8829, 0.8892, 0.7543], ["O", 0.4831, 0.8308, 0.8164], ["O", 0.2307, 0.8708, 0.8337], ["O", 0.7435, 0.6652, 0.6779], ["O", 0.7996, 0.9878, 0.7587], ["O", 0.0077, 0.5007, 0.6148], ["O", 0.1857, 0.3295, 0.6138], ["O", 0.356, 0.5586, 0.6828], ["O", 0.8163, 0.1298, 0.7078], ["Ga", 0.4162, 0.7146, 0.703], ["O", 0.1192, 0.9716, 0.8695], ["O", 0.9675, 0.5251, 0.9657], ["O", 0.3162, 0.1772, 0.6122], ["O", 0.1707, 0.8678, 0.9638], ["O", 0.1806, 0.3522, 0.9643], ["O", 0.5974, 0.0745, 0.7453], ["Si", 0.4928, 0.8325, 0.953], ["Ga", 0.679, 0.8732, 0.8998], ["Ga", 0.9062, 0.1761, 0.7784], ["O", 0.8301, 0.9865, 0.6572], ["O", 0.3397, 0.1762, 0.9665], ["O", 0.104, 0.2405, 0.7037], ["Ga", 0.3166, 0.7297, 0.7548], ["O", 0.4954, 0.9771, 0.9663], ["Si", 0.7708, 0.7841, 0.8145], ["O", 0.5688, 0.4573, 0.7692], ["O", 0.79, 0.7646, 0.731], ["O", 0.4937, 0.824, 0.9196], ["Ga", 0.6027, 0.1475, 0.8783], ["Ga", 0.9322, 0.793, 0.8722], ["O", 0.1686, 0.7172, 0.6655], ["Ga", 0.5523, 0.4467, 0.8067], ["Si", 0.7707, 0.6299, 0.7097], ["Si", 0.541, 0.128, 0.6356], ["O", 0.1317, 0.2571, 0.8576], ["O", 0.5067, 0.9976, 0.6129], ["Ga", 0.8396, 0.1925, 0.9261], ["Ga", 0.3263, 0.7511, 0.8882], ["O", 0.3306, 0.9092, 0.7678], ["O", 0.0853, 0.1979, 0.7894], ["Ga", 0.1417, 0.2043, 0.7446], ["Si", 0.1699, 0.4262, 0.8695], ["O", 0.1986, 0.1444, 0.9166], ["Ga", 0.8747, 0.7674, 0.6513], ["Si", 0.2708, 0.0167, 0.8519], ["Si", 0.6229, 0.9305, 0.8364], ["Si", 0.4718, 0.0779, 0.7619], ["Ga", 0.3189, 0.8393, 0.8059], ["O", 0.0075, 0.2858, 0.7465], ["O", 0.2974, 0.1458, 0.8305], ["O", 0.6961, 0.0732, 0.9018], ["O", 0.9788, 0.0002, 0.6119], ["O", 0.6748, 0.7203, 0.9196], ["O", 0.3288, 0.6628, 0.6138], ["O", 0.1737, 0.8223, 0.6143], ["O", 0.8207, 0.7066, 0.9679], ["O", 0.6532, 0.3612, 0.8198], ["O", 0.8377, 0.1473, 0.612], ["Ga", 0.1691, 0.6464, 0.6306], ["O", 0.2667, 0.65, 0.7904], ["O", 0.9587, 0.6579, 0.8881], ["O", 0.6198, 0.4717, 0.7172], ["O", 0.7616, 0.9327, 0.8215], ["O", 0.3634, 0.4156, 0.8106], ["O", 0.5767, 0.8918, 0.6955], ["O", 0.61, 0.2768, 0.6151], ["O", 0.9989, 0.2009, 0.9117], ["O", 0.4432, 0.1968, 0.7465], ["O", 0.5998, 0.6467, 0.8133], ["O", 0.47, 0.4653, 0.614], ["Si", 0.6891, 0.6287, 0.9442], ["O", 0.3231, 0.2995, 0.6602], ["Ga", 0.1779, 0.0334, 0.9483], ["Si", 0.9728, 0.2746, 0.7117], ["O", 0.3938, 0.0622, 0.6544], ["O", 0.6975, 0.3376, 0.8755], ["O", 0.8483, 0.7426, 0.8379], ["O", 0.4911, 0.757, 0.7416], ["O", 0.351, 0.6902, 0.9662], ["Ga", 0.1837, 0.3111, 0.9276], ["Ga", 0.3899, 0.6052, 0.8157], ["Ga", 0.2894, 0.374, 0.6912], ["O", 0.048, 0.0059, 0.746], ["O", 0.0141, 0.0177, 0.9657], ["O", 0.4055, 0.053, 0.8732], ["O", 0.6885, 0.3348, 0.9671], ["O", 0.6473, 0.0996, 0.8389], ["O", 0.5413, 0.531, 0.9642], ["Ga", 0.8845, 0.4665, 0.8827], ["O", 0.0209, 0.4267, 0.8695], ["O", 0.8087, 0.2467, 0.7967], ["Si", 0.3258, 0.3224, 0.6272], ["O", 0.8599, 0.8127, 0.785], ["Si", 0.8356, 0.0027, 0.6238], ["Si", 0.8191, 0.4469, 0.9463], ["Si", 0.5005, 0.3713, 0.741], ["O", 0.5144, 0.114, 0.7952], ["O", 0.6695, 0.1613, 0.6571], ["O", 0.2512, 0.4501, 0.9001], ["O", 0.2874, 0.5541, 0.8488]]}, "structure_after_r2scan": {"lattice_angstrom": [[9.228, 5.328, 0.0], [-9.228, 5.328, 0.0], [0.0, 0.0, 47.323]], "sites_fractional": [["Si", 0.9979, 0.4961, 0.5804], ["Si", 0.1678, 0.8298, 0.5791], ["Si", 0.9981, 0.9972, 0.5772], ["Si", 0.167, 0.3305, 0.5788], ["Si", 0.3324, 0.6622, 0.5794], ["Si", 0.329, 0.1627, 0.5771], ["Si", 0.4957, 0.4928, 0.5792], ["Si", 0.6666, 0.8313, 0.5781], ["Si", 0.5019, 0.9959, 0.5787], ["Si", 0.6564, 0.3205, 0.5812], ["Si", 0.8324, 0.6646, 0.5823], ["Si", 0.8337, 0.1626, 0.5777], ["C", 0.1648, 0.663, 0.5659], ["C", 0.3335, 0.9971, 0.5662], ["C", 0.1636, 0.1633, 0.5646], ["C", 0.3326, 0.4972, 0.5655], ["C", 0.4988, 0.8291, 0.5659], ["C", 0.4983, 0.3288, 0.5654], ["C", 0.665, 0.6618, 0.5675], ["C", 0.8321, 0.9965, 0.5638], ["C", 0.6669, 0.1635, 0.5657], ["C", 0.8273, 0.4938, 0.5689], ["C", 0.9997, 0.8293, 0.5668], ["C", 0.0001, 0.3314, 0.5665], ["Si", 0.1661, 0.6659, 0.5262], ["Si", 0.3333, 0.9993, 0.5259], ["Si", 0.1659, 0.1663, 0.5253], ["Si", 0.3332, 0.4997, 0.5259], ["Si", 0.4997, 0.8325, 0.526], ["Si", 0.5003, 0.3329, 0.5259], ["Si", 0.6664, 0.6654, 0.5266], ["Si", 0.833, 0.9995, 0.525], ["Si", 0.6668, 0.1665, 0.5259], ["Si", 0.8316, 0.4987, 0.5273], ["Si", 0.9997, 0.832, 0.5263], ["Si", 0.0004, 0.3333, 0.5262], ["C", 0.1667, 0.5, 0.5127], ["C", 0.3333, 0.8333, 0.5127], ["C", 0.1667, 1.0, 0.5127], ["C", 0.3333, 0.3333, 0.5127], ["C", 0.5, 0.6667, 0.5127], ["C", 0.5, 0.1667, 0.5127], ["C", 0.6667, 0.5, 0.5127], ["C", 0.8333, 0.8333, 0.5127], ["C", 0.6667, 1.0, 0.5127], ["C", 0.8333, 0.3333, 0.5127], ["C", 0.0, 0.6667, 0.5127], ["C", 0.0, 0.1667, 0.5127], ["Si", 0.1667, 0.5, 0.4727], ["Si", 0.3333, 0.8333, 0.4727], ["Si", 0.1667, 1.0, 0.4727], ["Si", 0.3333, 0.3333, 0.4727], ["Si", 0.5, 0.6667, 0.4727], ["Si", 0.5, 0.1667, 0.4727], ["Si", 0.6667, 0.5, 0.4727], ["Si", 0.8333, 0.8333, 0.4727], ["Si", 0.6667, 1.0, 0.4727], ["Si", 0.8333, 0.3333, 0.4727], ["Si", 0.0, 0.6667, 0.4727], ["Si", 0.0, 0.1667, 0.4727], ["C", 0.1667, 0.6667, 0.4594], ["C", 0.3333, 0.0, 0.4594], ["C", 0.1667, 0.1667, 0.4594], ["C", 0.3333, 0.5, 0.4594], ["C", 0.5, 0.8333, 0.4594], ["C", 0.5, 0.3333, 0.4594], ["C", 0.6667, 0.6667, 0.4594], ["C", 0.8333, 0.0, 0.4594], ["C", 0.6667, 0.1667, 0.4594], ["C", 0.8333, 0.5, 0.4594], ["C", 0.0, 0.8333, 0.4594], ["C", 0.0, 0.3333, 0.4594], ["Si", 0.1667, 0.6667, 0.4195], ["Si", 0.3333, 0.0, 0.4195], ["Si", 0.1667, 0.1667, 0.4195], ["Si", 0.3333, 0.5, 0.4195], ["Si", 0.5, 0.8333, 0.4195], ["Si", 0.5, 0.3333, 0.4195], ["Si", 0.6667, 0.6667, 0.4195], ["Si", 0.8333, 0.0, 0.4195], ["Si", 0.6667, 0.1667, 0.4195], ["Si", 0.8333, 0.5, 0.4195], ["Si", 0.0, 0.8333, 0.4195], ["Si", 0.0, 0.3333, 0.4195], ["C", 1.0, 0.5, 0.4063], ["C", 0.1667, 0.8333, 0.4063], ["C", 0.0, 0.0, 0.4063], ["C", 0.1667, 0.3333, 0.4063], ["C", 0.3333, 0.6667, 0.4063], ["C", 0.3333, 0.1667, 0.4063], ["C", 0.5, 0.5, 0.4063], ["C", 0.6667, 0.8333, 0.4063], ["C", 0.5, 1.0, 0.4063], ["C", 0.6667, 0.3333, 0.4063], ["C", 0.8333, 0.6667, 0.4063], ["C", 0.8333, 0.1667, 0.4063], ["Si", 1.0, 0.5, 0.3663], ["Si", 0.1667, 0.8333, 0.3663], ["Si", 0.0, 0.0, 0.3663], ["Si", 0.1667, 0.3333, 0.3663], ["Si", 0.3333, 0.6667, 0.3663], ["Si", 0.3333, 0.1667, 0.3663], ["Si", 0.5, 0.5, 0.3663], ["Si", 0.6667, 0.8333, 0.3663], ["Si", 0.5, 1.0, 0.3663], ["Si", 0.6667, 0.3333, 0.3663], ["Si", 0.8333, 0.6667, 0.3663], ["Si", 0.8333, 0.1667, 0.3663], ["C", 0.1667, 0.6667, 0.3529], ["C", 0.3333, 0.0, 0.3529], ["C", 0.1667, 0.1667, 0.3529], ["C", 0.3333, 0.5, 0.3529], ["C", 0.5, 0.8333, 0.3529], ["C", 0.5, 0.3333, 0.3529], ["C", 0.6667, 0.6667, 0.3529], ["C", 0.8333, 0.0, 0.3529], ["C", 0.6667, 0.1667, 0.3529], ["C", 0.8333, 0.5, 0.3529], ["C", 0.0, 0.8333, 0.3529], ["C", 0.0, 0.3333, 0.3529], ["H", 0.1667, 0.6667, 0.3303], ["H", 0.3333, 0.0, 0.3303], ["H", 0.1667, 0.1667, 0.3303], ["H", 0.3333, 0.5, 0.3303], ["H", 0.5, 0.8333, 0.3303], ["H", 0.5, 0.3333, 0.3303], ["H", 0.6667, 0.6667, 0.3303], ["H", 0.8333, 0.0, 0.3303], ["H", 0.6667, 0.1667, 0.3303], ["H", 0.8333, 0.5, 0.3303], ["H", 0.0, 0.8333, 0.3303], ["H", 0.0, 0.3333, 0.3303], ["Si", 0.9942, 0.5079, 0.9994], ["Si", 0.1678, 0.8428, 0.9981], ["Si", 0.0018, 0.0069, 0.9989], ["Si", 0.1684, 0.3393, 0.9993], ["Si", 0.3317, 0.6693, 0.0007], ["Si", 0.3374, 0.1755, 0.001], ["Si", 0.5072, 0.5083, 0.9988], ["Si", 0.6618, 0.8388, 0.0003], ["Si", 0.4974, 0.0017, 0.0003], ["Si", 0.6682, 0.3359, 0.0011], ["Si", 0.8324, 0.6795, 0.0012], ["Si", 0.8338, 0.1703, 0.9988], ["C", 0.1647, 0.6716, 0.0117], ["C", 0.3341, 0.0053, 0.0133], ["C", 0.1673, 0.1729, 0.0134], ["C", 0.3366, 0.504, 0.0122], ["C", 0.4969, 0.8363, 0.0145], ["C", 0.504, 0.3411, 0.0131], ["C", 0.6649, 0.674, 0.0139], ["C", 0.833, 0.0034, 0.0121], ["C", 0.6663, 0.1679, 0.0129], ["C", 0.8307, 0.5076, 0.0137], ["C", 0.0021, 0.8402, 0.0131], ["C", 0.9996, 0.3401, 0.0118], ["Si", 0.166, 0.6678, 0.0526], ["Si", 0.3332, 0.0004, 0.053], ["Si", 0.1663, 0.1675, 0.053], ["Si", 0.3345, 0.5004, 0.0527], ["Si", 0.4995, 0.8338, 0.0536], ["Si", 0.5008, 0.3351, 0.0531], ["Si", 0.6658, 0.6677, 0.0534], ["Si", 0.8334, 0.0002, 0.0527], ["Si", 0.6663, 0.1662, 0.053], ["Si", 0.8329, 0.5015, 0.0533], ["Si", 0.0008, 0.8347, 0.0529], ["Si", 0.9998, 0.3344, 0.0525], ["C", 0.1667, 0.5, 0.0664], ["C", 0.3333, 0.8333, 0.0664], ["C", 0.1667, 1.0, 0.0664], ["C", 0.3333, 0.3333, 0.0664], ["C", 0.5, 0.6667, 0.0664], ["C", 0.5, 0.1667, 0.0664], ["C", 0.6667, 0.5, 0.0664], ["C", 0.8333, 0.8333, 0.0664], ["C", 0.6667, 1.0, 0.0664], ["C", 0.8333, 0.3333, 0.0664], ["C", 0.0, 0.6667, 0.0664], ["C", 0.0, 0.1667, 0.0664], ["Si", 0.1667, 0.5, 0.1064], ["Si", 0.3333, 0.8333, 0.1064], ["Si", 0.1667, 1.0, 0.1064], ["Si", 0.3333, 0.3333, 0.1064], ["Si", 0.5, 0.6667, 0.1064], ["Si", 0.5, 0.1667, 0.1064], ["Si", 0.6667, 0.5, 0.1064], ["Si", 0.8333, 0.8333, 0.1064], ["Si", 0.6667, 1.0, 0.1064], ["Si", 0.8333, 0.3333, 0.1064], ["Si", 0.0, 0.6667, 0.1064], ["Si", 0.0, 0.1667, 0.1064], ["C", 0.1667, 0.6667, 0.1197], ["C", 0.3333, 0.0, 0.1197], ["C", 0.1667, 0.1667, 0.1197], ["C", 0.3333, 0.5, 0.1197], ["C", 0.5, 0.8333, 0.1197], ["C", 0.5, 0.3333, 0.1197], ["C", 0.6667, 0.6667, 0.1197], ["C", 0.8333, 0.0, 0.1197], ["C", 0.6667, 0.1667, 0.1197], ["C", 0.8333, 0.5, 0.1197], ["C", 0.0, 0.8333, 0.1197], ["C", 0.0, 0.3333, 0.1197], ["Si", 0.1667, 0.6667, 0.1596], ["Si", 0.3333, 0.0, 0.1596], ["Si", 0.1667, 0.1667, 0.1596], ["Si", 0.3333, 0.5, 0.1596], ["Si", 0.5, 0.8333, 0.1596], ["Si", 0.5, 0.3333, 0.1596], ["Si", 0.6667, 0.6667, 0.1596], ["Si", 0.8333, 0.0, 0.1596], ["Si", 0.6667, 0.1667, 0.1596], ["Si", 0.8333, 0.5, 0.1596], ["Si", 0.0, 0.8333, 0.1596], ["Si", 0.0, 0.3333, 0.1596], ["C", 1.0, 0.5, 0.1728], ["C", 0.1667, 0.8333, 0.1728], ["C", 0.0, 0.0, 0.1728], ["C", 0.1667, 0.3333, 0.1728], ["C", 0.3333, 0.6667, 0.1728], ["C", 0.3333, 0.1667, 0.1728], ["C", 0.5, 0.5, 0.1728], ["C", 0.6667, 0.8333, 0.1728], ["C", 0.5, 1.0, 0.1728], ["C", 0.6667, 0.3333, 0.1728], ["C", 0.8333, 0.6667, 0.1728], ["C", 0.8333, 0.1667, 0.1728], ["Si", 1.0, 0.5, 0.2128], ["Si", 0.1667, 0.8333, 0.2128], ["Si", 0.0, 0.0, 0.2128], ["Si", 0.1667, 0.3333, 0.2128], ["Si", 0.3333, 0.6667, 0.2128], ["Si", 0.3333, 0.1667, 0.2128], ["Si", 0.5, 0.5, 0.2128], ["Si", 0.6667, 0.8333, 0.2128], ["Si", 0.5, 1.0, 0.2128], ["Si", 0.6667, 0.3333, 0.2128], ["Si", 0.8333, 0.6667, 0.2128], ["Si", 0.8333, 0.1667, 0.2128], ["C", 0.1667, 0.6667, 0.2262], ["C", 0.3333, 0.0, 0.2262], ["C", 0.1667, 0.1667, 0.2262], ["C", 0.3333, 0.5, 0.2262], ["C", 0.5, 0.8333, 0.2262], ["C", 0.5, 0.3333, 0.2262], ["C", 0.6667, 0.6667, 0.2262], ["C", 0.8333, 0.0, 0.2262], ["C", 0.6667, 0.1667, 0.2262], ["C", 0.8333, 0.5, 0.2262], ["C", 0.0, 0.8333, 0.2262], ["C", 0.0, 0.3333, 0.2262], ["H", 0.1667, 0.6667, 0.2488], ["H", 0.3333, 0.0, 0.2488], ["H", 0.1667, 0.1667, 0.2488], ["H", 0.3333, 0.5, 0.2488], ["H", 0.5, 0.8333, 0.2488], ["H", 0.5, 0.3333, 0.2488], ["H", 0.6667, 0.6667, 0.2488], ["H", 0.8333, 0.0, 0.2488], ["H", 0.6667, 0.1667, 0.2488], ["H", 0.8333, 0.5, 0.2488], ["H", 0.0, 0.8333, 0.2488], ["H", 0.0, 0.3333, 0.2488], ["O", 0.8347, 0.673, 0.6168], ["O", 0.0543, 0.8914, 0.6639], ["O", 0.7445, 0.5237, 0.9289], ["O", 0.3496, 0.3132, 0.7271], ["O", 0.829, 0.1635, 0.9648], ["O", 0.9104, 0.9327, 0.8896], ["Ga", 0.7226, 0.0434, 0.6755], ["O", 0.2539, 0.6853, 0.722], ["O", 0.8606, 0.3689, 0.921], ["O", 0.6312, 0.8352, 0.9653], ["Ga", 0.0881, 0.1081, 0.89], ["O", 0.6018, 0.837, 0.8704], ["Ga", 0.0835, 0.6042, 0.6993], ["O", 0.0142, 0.4087, 0.7016], ["O", 0.9384, 0.617, 0.7163], ["Ga", 0.6715, 0.9438, 0.7337], ["Ga", 0.2198, 0.9371, 0.6471], ["O", 0.6921, 0.8555, 0.6124], ["Ga", 0.2216, 0.2395, 0.8258], ["Si", 0.6833, 0.209, 0.8141], ["Si", 0.8982, 0.875, 0.7564], ["O", 0.5043, 0.8249, 0.8211], ["O", 0.2599, 0.8786, 0.8356], ["O", 0.7632, 0.6518, 0.6799], ["O", 0.8194, 0.9761, 0.7605], ["O", 0.0075, 0.5005, 0.6147], ["O", 0.1871, 0.326, 0.6135], ["O", 0.3755, 0.5541, 0.6855], ["O", 0.8282, 0.1191, 0.7095], ["Ga", 0.4307, 0.7119, 0.7048], ["O", 0.1505, 0.9823, 0.871], ["O", 0.9661, 0.5193, 0.9651], ["O", 0.3153, 0.17, 0.6118], ["O", 0.1724, 0.864, 0.9637], ["O", 0.1719, 0.3548, 0.9651], ["O", 0.6206, 0.0663, 0.7485], ["Si", 0.4812, 0.828, 0.953], ["Ga", 0.7302, 0.8911, 0.903], ["Ga", 0.9308, 0.1619, 0.7816], ["O", 0.8348, 0.9862, 0.6575], ["O", 0.3437, 0.1836, 0.967], ["O", 0.112, 0.2248, 0.7012], ["Ga", 0.3344, 0.722, 0.7569], ["O", 0.4903, 0.9755, 0.9653], ["Si", 0.7947, 0.7761, 0.8172], ["O", 0.5287, 0.4431, 0.7711], ["O", 0.8046, 0.752, 0.7332], ["O", 0.4651, 0.8161, 0.9187], ["Ga", 0.6315, 0.1466, 0.8812], ["Ga", 0.9715, 0.8014, 0.874], ["O", 0.1706, 0.6986, 0.6666], ["Ga", 0.5589, 0.437, 0.8083], ["Si", 0.7909, 0.6198, 0.7118], ["Si", 0.5511, 0.1313, 0.6356], ["O", 0.1708, 0.276, 0.8623], ["O", 0.5115, 0.9996, 0.6131], ["Ga", 0.8731, 0.2049, 0.9289], ["Ga", 0.4122, 0.7047, 0.8883], ["O", 0.3481, 0.9028, 0.7688], ["O", 0.0821, 0.1689, 0.7997], ["Ga", 0.1557, 0.1723, 0.737], ["Si", 0.1883, 0.432, 0.8743], ["O", 0.2255, 0.1579, 0.9184], ["Ga", 0.8834, 0.7522, 0.6512], ["Si", 0.304, 0.0242, 0.8542], ["Si", 0.647, 0.9239, 0.8399], ["Si", 0.4939, 0.0684, 0.7645], ["Ga", 0.3522, 0.8526, 0.8076], ["O", 0.0342, 0.2566, 0.7479], ["O", 0.333, 0.1586, 0.8338], ["O", 0.7265, 0.0685, 0.9046], ["O", 0.9811, 0.9979, 0.612], ["O", 0.6667, 0.7146, 0.919], ["O", 0.3291, 0.6603, 0.6137], ["O", 0.1769, 0.8211, 0.6145], ["O", 0.8196, 0.704, 0.9671], ["O", 0.6652, 0.3498, 0.8164], ["O", 0.8389, 0.1439, 0.6122], ["Ga", 0.17, 0.6438, 0.6305], ["O", 0.2951, 0.6544, 0.7936], ["O", 0.9855, 0.6597, 0.8899], ["O", 0.6443, 0.463, 0.7218], ["O", 0.7823, 0.9219, 0.8254], ["O", 0.3785, 0.4233, 0.8184], ["O", 0.5888, 0.8887, 0.6971], ["O", 0.6185, 0.2786, 0.6154], ["O", 0.0344, 0.23, 0.911], ["O", 0.4716, 0.1937, 0.751], ["O", 0.6241, 0.6409, 0.8154], ["O", 0.4712, 0.4612, 0.6136], ["Si", 0.6869, 0.6232, 0.9445], ["O", 0.3276, 0.2922, 0.6588], ["Ga", 0.1858, 0.033, 0.9507], ["Si", 0.9865, 0.2606, 0.7138], ["O", 0.4031, 0.0668, 0.6546], ["O", 0.7291, 0.3305, 0.8707], ["O", 0.8759, 0.7412, 0.841], ["O", 0.5094, 0.7523, 0.7434], ["O", 0.345, 0.6835, 0.966], ["Ga", 0.2156, 0.3223, 0.9312], ["Ga", 0.4158, 0.6129, 0.8181], ["Ga", 0.3028, 0.3674, 0.6898], ["O", 0.066, 0.9863, 0.7476], ["O", 0.0163, 0.0181, 0.9645], ["O", 0.4363, 0.0527, 0.8752], ["O", 0.6845, 0.3345, 0.9666], ["O", 0.6724, 0.0906, 0.8418], ["O", 0.5376, 0.5267, 0.9635], ["Ga", 0.902, 0.4683, 0.8844], ["O", 0.0464, 0.4392, 0.87], ["O", 0.8226, 0.2308, 0.7972], ["Si", 0.3271, 0.318, 0.6259], ["O", 0.8799, 0.8024, 0.7874], ["Si", 0.838, 0.9996, 0.6239], ["Si", 0.8168, 0.444, 0.9465], ["Si", 0.5105, 0.3598, 0.7424], ["O", 0.5291, 0.0865, 0.799], ["O", 0.6741, 0.1596, 0.6585], ["O", 0.2847, 0.4817, 0.904], ["O", 0.3258, 0.5883, 0.8571]]}, "definitions": "The barrier for holes is the channel's valence edge less the insulator's, and that for electrons is the insulator's conduction edge less the channel's. By our own rule, the glass's valence edge passes over one filled level for every 20 anions, which in oxides usually puts it 0.2 to 0.7 eV under the highest, and with nitrogen can put it further. Its conduction edge passes over up to as many empty levels that are spread over fewer than ten atoms.", "run_times": ["r²SCAN and HSE06 on the channel's crystal (8 atoms): 8 s on 16 vCPUs (Intel Xeon).", "melt, quench and vibrations of the glass with PET-MAD, 6 runs (116 atoms): 2,761 to 3,453 s each on 4 vCPUs (AMD EPYC).", "r²SCAN relaxation of the glass in the DFT code, 6 runs (116 atoms): 217 to 787 s each on 16 vCPUs (AMD EPYC, Intel Xeon).", "levels of the glass in the DFT code, once with HSE06 and twice with dielectric-dependent PBE0, 6 runs (116 atoms): 516 to 884 s each on 16 vCPUs (AMD EPYC, Intel Xeon).", "melt and quench of the insulator on the channel with PET-MAD, 10 runs (288 atoms): 755 to 1,846 s each on 16 vCPUs (AMD EPYC, Intel Xeon).", "r²SCAN relaxation of the stack in the DFT code, 10 runs (384 atoms): 167 to 517 s each on 16 vCPUs (AMD EPYC, Intel Xeon)."]}